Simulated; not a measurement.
{"formula": "LaPt2Al2", "space_group": "I4/mmm", "property": "electric field gradients and quadrupole couplings", "method": {"name": "r²SCAN", "program": "dft", "known_error": "These runs use's own PAW data, which differ from the ground state's."}, "notes": ["The gradients are for atoms at rest. Vzz is the tensor's principal value of largest size. A coupling is the size of eQVzz/h, for the isotope's tabulated quadrupole moment Q (Stone, IAEA, INDC(NDS)-0833, 2021).", "Spin–orbit coupling is left out, which can move the gradients at and beside Pt. In our tests it moved some heavy elements' by next to nothing, and Bi's in Bi₂Se₃ by over half.", "We haven't compared a gradient at Pt with measurement, so the known error doesn't cover it."], "caution": "Some of these results are doubtful; see the notes after them.", "structure": {"cell": {"a": 4.192, "c": 11.205}, "sites": [["La", "2a", 0, 0, 0], ["Pt", "4e", 0, 0, 0.3766], ["Al", "4d", 0, 0.5, 0.25]], "relaxed_in": "r²SCAN", "starting_structure": "a calculated one from the Alexandria database"}, "values": {"sites": {"La": {"Vzz_1e21_V_per_m2": 11.3, "asymmetry": 0.0, "isotope": "139La", "quadrupole_coupling_size_MHz": 56.3, "highest_NQR_line_MHz": 12.1}, "Pt": {"Vzz_1e21_V_per_m2": -9.22, "asymmetry": 0.0, "Vzz_axis": "along c (towards a neighbouring Pt)"}, "Al": {"Vzz_1e21_V_per_m2": -0.71, "asymmetry": 0.0, "isotope": "27Al", "quadrupole_coupling_size_MHz": 2.5, "highest_NQR_line_MHz": 0.751}}}, "ground_state": {"method": "r²SCAN", "program": "dft", "energy_above_hull_meV_per_atom": 0, "magnetic_order": "none"}, "notes_on_the_results": {"notes": ["By Löwdin's projections in the DFT code, Pt's d orbitals hold 9.04 electrons, and dxy + dx²−y² − (dxz + dyz)/2 − dz² is +0.01, with z along the axis of Vzz. These counts move charge from anions to cations, so they compare only between sites with like neighbours, and to about 0.03 electron. A positive imbalance makes Vzz more positive, but uneven p orbitals, which aren't counted, often outweigh it.", "The gradient at Pt is what is left of large parts that cancel.", "At La and Al, a coarser mesh of k-points may change the gradient by up to a quarter, or by 0.04 × 10²¹ V/m² where it is small."]}, "run_times": {"this_property": ["r²SCAN single point with electric field gradients (5 atoms, 4,000 k-points): 43 s on 4 vCPUs (Intel Xeon).", "r²SCAN single point with electric field gradients on a coarser k-mesh as a check (5 atoms, 1,944 k-points): 36 s on 4 vCPUs (Intel Xeon).", "r²SCAN single point (5 atoms, 864 k-points): 11 s on 4 vCPUs (AMD EPYC).", "Together these used 6.0 vCPU-minutes."]}}